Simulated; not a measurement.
{"formula": "CaAuP", "space_group": "P6_3/mmc", "property": "relaxed structure and formation energy", "method": {"name": "r²SCAN", "program": "our DFT code", "known_error": "On compounds other than oxides and halides in our tests, it missed measured formation enthalpies by 0.06 eV per atom and volumes by 1.6% on average. Its competing phases and elements may have used any of our builds. Put on one zero, their energies agreed within 0.13 meV per atom in nine of ten, but about one magnetic run in fifty ended in another state."}, "notes": ["A learned potential took the relaxation's first steps, and DFT finished it. No distortion of lower symmetry was looked for, except any that an order of spins or orbitals brings, so the crystal may be unstable against one.", "The values with spin–orbit coupling rest on a further run, with no atom moved. All the others leave it out. In our tests on six compounds, our DFT code and VASP differed by 0.01 eV per atom on average in the coupling's effect on the formation energy.", "The hull is built from a list of measured and predicted phases of these elements, in the same method. Most of those were relaxed by a learned potential and then loosely by DFT, which in a few left the potential's cell as it was.", "In our tests the cohesive energies of 22 transition metals missed by 0.4 eV per atom on average, and a compound carries its elements' errors in proportion.", "The states at the Fermi level are averaged over about 0.1 eV.", "The formation energy is relative to fcc Ca, fcc Au and black P (measured enthalpies usually start from red P or else from white P, which lies higher)."], "structure": {"cell": {"a": 4.263, "c": 7.927}, "sites": [["Ca", "2a", 0, 0, 0], ["Au", "2c", "1/3", "2/3", 0.25], ["P", "2d", "1/3", "2/3", 0.75]], "relaxed_in": "r²SCAN", "before_relaxation": {"source": "a measured one from the Crystallography Open Database", "space_group": "P6_3/mmc", "cell": {"a": 4.245, "c": 7.87}, "sites": [["Ca", "2a", 0, 0, 0], ["Au", "2c", "1/3", "2/3", 0.25], ["P", "2d", "1/3", "2/3", 0.75]]}}, "values": {"formation_energy_eV_per_atom": -1.014, "energy_above_hull_meV_per_atom": 0, "cohesive_energy_eV_per_atom": 3.98, "band_gap_eV": 0.0, "states_at_fermi_level_per_eV_per_atom": 0.05, "unenhanced_sommerfeld_coefficient_mJ_per_K2_per_mol_of_atoms": 0.12, "density_g_per_cm3": 7.14, "volume_Å3_per_atom": 20.79, "magnetic_order": "none", "formation_energy_with_spin_orbit_eV_per_atom": -1.028, "band_gap_with_spin_orbit_eV": 0.0, "states_at_fermi_level_with_spin_orbit_per_eV_per_atom": 0.05, "dimensions_of_bonding": 3, "is_polar": false, "nearest_neighbours_Å": {"Au–P": 2.46, "Ca–Au": 3.16}, "neighbours": {"Ca": "6 Au at 3.16 Å and 6 P at 3.16 Å [CaP₆ octahedron, angles 85 to 95°]", "Au": "3 P at 2.46 Å and 6 Ca at 3.16 Å [AuP₃ trigonal plane]", "P": "3 Au at 2.46 Å and 6 Ca at 3.16 Å"}, "shortest_distances_of_other_pairs_Å": {"Ca–Ca": 3.96}, "lowest_mixture_of_other_formulas": [{"formula": "Ca3Au4P2", "space_group": "C2/m", "share_of_atoms": 0.706, "formation_energy_eV_per_atom": -0.915, "structure_is_from": "Alexandria"}, {"formula": "Ca5P8", "space_group": "C2/m", "share_of_atoms": 0.255, "formation_energy_eV_per_atom": -1.081, "structure_is_from": "the Materials Project"}, {"formula": "AuP", "space_group": "Imma", "share_of_atoms": 0.039, "formation_energy_eV_per_atom": -0.157, "structure_is_from": "Alexandria"}], "energy_above_that_mixture_meV_per_atom": -86}, "measured": ["Measured at an unlisted temperature: a = 4.245 Å and c = 7.870 Å (Iandelli, Revue de Chimie Minerale 24, 28, 1987; COD 1510061). The relaxed volume is 1.6% larger.", "Measured: volume 20.47 Å³/atom (diffraction)."], "notes_on_the_results": {"notes": ["Through its 6 P, Ca shares faces with 2 Ca, edges with 6 Ca and 6 Au, and corners with 12 Ca (Ca–P–Ca 134°) and 6 Au. Through its 3 P, Au shares edges with 6 Ca, and corners with 6 Ca and 6 Au (Au–P–Au 120°).", "Learned potentials relaxed some other structures of this formula and put them higher, and DFT didn't calculate them. The nearest is in space group P-62m, and is estimated to lie about 110 meV per atom higher.", "The relaxed crystal is itself among the listed phases, one from the Materials Project, and the Materials Project or the COD lists a sample in its space group.", "No lower state came from starting with parallel spins.", "It has no gap, as the valence and conduction bands overlap, by at least 0.34 eV.", "With spin–orbit coupling it has no gap, as the valence and conduction bands overlap by at least 0.23 eV. Without it there is none, as they overlap by at least 0.34 eV. The two overlaps come from different k-points, so a change in them needn't all be the coupling's."]}, "run_times": {"relaxation_and_ground_state": ["Our DFT code, r²SCAN single point, 5 runs (6 atoms): from 6 s (320 k-points, light settings) to 11 s (1,008 k-points) on 4 vCPUs (AMD EPYC), summing to 38 s.", "Our DFT code, r²SCAN relaxation, 2 runs (6 atoms): 9 s (196 k-points, 5 steps) and 9 s (405 k-points, 3 steps) on 4 vCPUs (AMD EPYC).", "Our DFT code, r²SCAN single point with band energies, 3 runs (6 atoms, 405 k-points): from 8 s (bands at 21 k-points) to 16 s (bands at 168 k-points) on 4 vCPUs (AMD EPYC), summing to 33 s.", "Our DFT code, r²SCAN single point with band energies (6 atoms, 405 k-points, bands at 443 k-points): 8 s on 16 vCPUs (AMD EPYC).", "Our DFT code, r²SCAN single point with density of states (6 atoms, 196 k-points, 1,568-point k-mesh for the density of states): 10 s on 4 vCPUs (AMD EPYC).", "Our DFT code, r²SCAN+SOC single point with density of states (6 atoms, 196 k-points, 1,568-point k-mesh for the density of states): 19 s on 16 vCPUs (AMD EPYC).", "Our DFT code, r²SCAN+SOC single point with band energies (6 atoms, 196 k-points, bands at 11 k-points): 14 s on 4 vCPUs (AMD EPYC).", "Together these used 15 vCPU-minutes."]}}